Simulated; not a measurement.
{"formula": "YPd3", "space_group": "Pm-3m", "property": "Raman spectrum", "method": {"name": "harmonic modes at Γ, from force constants by perturbation theory in r²SCAN", "program": "The DFT code, with our own scripts for the modes and their symmetries", "known_error": "In our tests on 8 metals, half of 23 measured Raman lines were met within 2.1%, but three were 13 to 15% off."}, "notes": ["The k-points can move a metal's low modes far: in our tests a denser mesh raised one by half in one metal, and made a large imaginary one real in another."], "values": {"lines_allowed_by_symmetry": 0, "strongest_line_cm-1": null, "strongest_line_percent_of_area": null, "strongest_line_efficiency_1e-9_per_cm_per_sr": 0, "total_efficiency_1e-9_per_cm_per_sr": 0, "lines": [], "optical_modes_by_where_symmetry_allows_them": {"infrared": "2T1u", "neither Raman nor infrared": "T2u"}}, "structure": {"cell": {"a": 4.095}, "sites": [["Y", "1a", 0, 0, 0], ["Pd", "3c", 0, 0.5, 0.5]], "relaxed_in": "r²SCAN", "starting_structure": "a measured one from the Crystallography Open Database"}, "ground_state": {"method": "r²SCAN", "program": "dft", "energy_above_hull_meV_per_atom": 0, "magnetic_order": "none"}, "notes_on_the_results": {"notes": ["There is no first-order Raman line. Weaker scattering by pairs of phonons isn't calculated.", "A separate calculation of its harmonic spectrum, by frozen waves, found no imaginary mode at its own wavevectors."]}, "run_times": {"this_property": ["r²SCAN DFPT Γ-point phonons with their ground state (4 atoms, 3,456 k-points): 2.9 min on 16 vCPUs (AMD EPYC)."]}}